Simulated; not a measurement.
{"material": "CrGe on AlAs(001)", "family": "semiconductors under one contact", "design": {"semiconductor": "AlAs", "face": "(001)", "contact": "CrGe"}, "method": "Our DFT code. The contact is strained by up to 7% to fit the semiconductor's face, in up to eight orientations. For each, the learned potential PET-MAD searches where the two crystals end and how their outer atoms lie. Cells are ranked by its interface energy plus its energy for straining 1 nm of the contact. The lowest four, of those within 0.4 J/m² of the lowest, are relaxed in r²SCAN with PAW at 480 eV. Each alternates semiconductor and contact, with no vacuum and two interfaces, which are searched separately. Unless the face is polar, its barrier is the mean of the two. The electrostatic potential in the semiconductor's middle places the bulk's HSE06 band edges against r²SCAN's Fermi level, and the result is the mean over the cells. A cell's k-mesh is shifted to leave out the zone's centre and its other high-symmetry points, so that r²SCAN's narrow gap holds the Fermi level back less. VASP supplied the edges' small steps from the k-mesh to the true extrema, and the valence edge's rise by spin–orbit coupling.", "check_against_measurements": {"summary": "The calculated electron barriers were compared with 84 published values, for cleanly laid metals and a few silicides on 16 semiconductors, and their difference between two semiconductors under one contact was 0.42 eV off (root mean square), or 0.38 eV without two partly finished cases. Diamond, SiC, GaN and ZnO were then set aside, as their barriers had been 0.6 to 1.2 eV off in separate checks of changing the contact, and on the other eleven it was 0.30 eV off, against 0.58 eV for predicting none, with barriers that were 0.16 eV too low on average, and nearly 0.4 eV on ZnS, ZnTe and CdTe. The difference between two contacts on one III–V crystal was worse than predicting none, and so was that between two nitrides or other such compounds on Si or Ge. On Ge, counting a later comparison, six of the seven contacts that were calculated under 0.35 eV measure 0.49 to 0.60. The ordered alloys, InAs, GaSb, AlSb, AlP, BP, BAs, BeTe, CdSe, the polar faces of CdS, compound contacts on any of these but Si and Ge, hole barriers, interface energies and the effect of changing the face are unchecked.", "properties": {"electron barrier": {"bar": "missed, with an error in a change of 0.42 eV, against a bar of 0.40 and 1.50 for predicting no change, once two partly finished cases are counted", "least_change_taken_as_resolved": "0.45 eV"}}, "failed": {"a barrier's change between two contacts on one III–V crystal": "an error in a change of 0.22 eV, against a bar of 0.40 and 0.17 for predicting no change", "a barrier's change between two nitrides or other such compounds on Si or Ge": "an error in a change of 0.36 eV, against a bar of 0.40 and 0.26 for predicting no change"}}, "no_result": "2 of its 2 cells gave no result, as their electrons didn't reach self-consistency, their distances or energies were impossible, or their runs were lost.", "run_times": ["structure search with the learned potential PET-MAD, 4 runs (159 to 210 atoms): 915 to 1,271 s each on 16 vCPUs (AMD EPYC, Intel Xeon)."]}